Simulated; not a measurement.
{"formula": "RbCuPS4", "space_group": "I4/mcm", "property": "band gap", "method": {"name": "HSE06, without phonons or spin–orbit coupling", "program": "dft", "known_error": "In our tests on 44 magnetic insulators of 3d metals, HSE06 missed the measured gap, mostly an edge of absorption, by 0.7 eV on average, and was usually too wide."}, "notes": ["Whether the gap is direct is judged in the zone of the magnetic cell, which is twice as large as the crystal's primitive cell and folds its bands.", "The remaining notes are on the crystal's structure and ground state.", "r²SCAN+rVV10 can choose the wrong magnetic order, or give one to a crystal that really has none."], "structure": {"cell": {"a": 8.111, "c": 12.01}, "sites": [["Rb", "4a", 0, 0, 0.25], ["Cu", "4d", 0, 0.5, 0], ["P", "4b", 0, 0.5, 0.25], ["S", "16l", 0.1368, 0.6368, 0.1402]], "relaxed_in": "r²SCAN+rVV10", "starting_structure": "a calculated one from the Open Quantum Materials Database"}, "values": {"band_gap_eV": 1.92, "gap_type": "indirect, but nearly direct", "least_direct_gap_eV": 1.95, "sizes_of_the_largest_moments_within_atomic_spheres_μB": {"Cu": 0.46}}, "ground_state": {"method": "r²SCAN+rVV10", "program": "dft", "energy_above_hull_meV_per_atom": 30, "band_gap_eV": 0.75, "magnetic_order": "antiferromagnetic"}, "run_times": {"this_property": ["HSE06 single point with band energies (28 atoms, 8 k-points, bands at 8 k-points, spin-polarised): 2.4 min on 16 vCPUs (Intel Xeon)."]}}